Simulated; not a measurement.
{"formula": "Dy5Si3B", "space_group": "P6_3/mcm", "property": "electric field gradients and quadrupole couplings", "method": {"name": "r²SCAN", "program": "our DFT code", "known_error": "In our tests on 74 crystals, 83 quadrupole couplings of various elements lay typically 10% from the measured ones, and within 25% four times in five, though small ones can be far off."}, "notes": ["The gradients are for atoms at rest. Vzz is the tensor's principal value of largest size. A coupling is the size of eQVzz/h, for the isotope's tabulated quadrupole moment Q (Stone, IAEA, INDC(NDS)-0833, 2021). A site's number counts its element's sites in the structure's order.", "In our tests on five metals of lanthanides with 4f in the core, each relaxed in both codes, our DFT code's and VASP's gradients at atoms other than the lanthanide and Pt differed by up to a quarter, and small ones and their asymmetries by more.", "Any hyperfine field from the 4f moments of Dy is left out.", "The remaining notes are on the crystal's structure and ground state.", "Dy is calculated as trivalent, with its 4f electrons held in the core, so their moment and levels are left out. Its PAW file is pslibrary's, regenerated with an added f projector that was set by agreement with VASP."], "caution": "Some of these results are doubtful; see the notes after them.", "values": {"sites": {"Dy1": {"Vzz_1e21_V_per_m2": null}, "Dy2": {"Vzz_1e21_V_per_m2": null}, "Si": {"Vzz_1e21_V_per_m2": 3.33, "asymmetry": 0.33}, "B": {"Vzz_1e21_V_per_m2": 0.58, "asymmetry": 0.0, "Vzz_axis": "along c", "isotope": "11B", "quadrupole_coupling_size_MHz": 0.567, "highest_NQR_line_MHz": 0.283}}}, "structure": {"cell": {"a": 8.525, "c": 6.353}, "sites": [["Dy", "4d", "1/3", "2/3", 0], ["Dy", "6g", 0.239, 0, 0.25], ["Si", "6g", 0.6003, 0, 0.25], ["B", "2b", 0, 0, 0]], "relaxed_in": "r²SCAN", "starting_structure": "a calculated one from the Materials Project"}, "ground_state": {"method": "r²SCAN", "program": "our DFT code", "energy_above_hull_meV_per_atom": 163, "magnetic_order_without_4f_moments": "none"}, "notes_on_the_results": {"notes": ["In 10²¹ V/m², Vzz comes out as +3.35 (asymmetry 0.00) at Dy1 and −10.7 (asymmetry 0.34) at Dy2. That isn't given as a value, since the 4f electrons are frozen as a round shell, which leaves out their own gradient.", "By Löwdin's projections, B's p orbital along the axis of Vzz holds 0.74 electrons, and the two across it 0.85 each on average. These counts move charge from anions to cations, so they compare only between sites with like neighbours, and to about 0.03 electron. In our tests an imbalance of under 0.2 electron followed the gradient poorly.", "At Si, a coarser mesh of k-points may change the gradient by up to a quarter, or by 0.04 × 10²¹ V/m² where it is small."]}, "run_times": {"this_property": ["Our DFT code, r²SCAN single point with electric field gradients, 2 runs (18 atoms): 8 s (640 k-points) and 9 s (288 k-points) on 16 vCPUs (AMD EPYC).", "Our DFT code, r²SCAN single point (18 atoms, 288 k-points): 12 s on 16 vCPUs (AMD EPYC).", "Together these used 7.7 vCPU-minutes."]}}